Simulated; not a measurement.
{"formula": "CaPd2Au3", "space_group": "P6/mmm", "property": "Mössbauer parameters", "of": {"nucleus": "197Au"}, "method": {"name": "r²SCAN", "program": "dft", "known_error": "Those of linear gold(I) were 11 to 38% too small, and those of square-planar gold(III) up to 1.9 mm/s off, most of all where the measured one is near zero."}, "notes": ["Spin–orbit coupling is left out, which can move the gradients at and beside Au. In our tests it moved some heavy elements' by next to nothing, and Bi's in Bi₂Se₃ by over half.", "Where the asymmetry is near 1, the signs and Vzz's axis say little."], "structure": {"cell": {"a": 5.454, "c": 4.551}, "sites": [["Ca", "1a", 0, 0, 0], ["Pd", "2c", "1/3", "2/3", 0], ["Au", "3g", 0.5, 0, 0.5]], "relaxed_in": "r²SCAN", "starting_structure": "a calculated one, made by putting other elements into a structure from the Materials Project or the Crystallography Open Database and relaxing it with the learned potential PET-OMat"}, "values": {"sites": {"Au": {"isomer_shift_mm_per_s": null, "quadrupole_splitting_mm_per_s": 2.79, "Vzz_1e21_V_per_m2": 22.8, "asymmetry": 0.99}}}, "ground_state": {"method": "r²SCAN", "program": "dft", "energy_above_hull_meV_per_atom": 5, "magnetic_order": "none"}, "notes_on_the_results": {"notes": ["The parameters are for atoms at rest. Velocities are for the γ ray of 77.3 keV. The splitting has the sign of eQVzz, for the ground level's tabulated quadrupole moment Q of +547 mb (Stone, IAEA, INDC(NDS)-0833, 2021).", "At Au the isomer shift comes out as +2.08 mm/s.", "At Au the asymmetry is so near 1 that the quadrupole splitting and Vzz have no sign.", "By Löwdin's projections in the DFT code, Au's d orbitals hold 9.71 electrons, and dxy + dx²−y² − (dxz + dyz)/2 − dz² is −0.04, with z along the axis of Vzz. These counts move charge from anions to cations, so they compare only between sites with like neighbours, and to about 0.03 electron. A positive imbalance makes Vzz more positive, but uneven p orbitals, which aren't counted, often outweigh it.", "The isomer shift is against a source in Pt, from the density at the nucleus by a straight line that is fitted to the measured shifts of 12 sites. It misses those by nearly a fifth of their range, so the shift isn't given as a value."]}, "run_times": {"this_property": ["r²SCAN single point with electric field gradients (6 atoms, 4,050 k-points): 72 s on 4 vCPUs (Intel Xeon).", "r²SCAN single point with electric field gradients on a coarser k-mesh as a check (6 atoms, 2,016 k-points): 28 s on 4 vCPUs (Intel Xeon).", "r²SCAN single point (6 atoms, 891 k-points): 14 s on 4 vCPUs (AMD EPYC).", "Together these used 7.6 vCPU-minutes."]}}